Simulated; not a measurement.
{"formula": "MnC10O2N8H8", "space_group": "P-1", "property": "Bader charges", "method": {"name": "r²SCAN+rVV10, with Bader's analysis of the density", "program": "our DFT code", "known_error": "In our tests on over 100 crystals, our DFT code's and VASP's mean charges of an element differed by 0.01 e in the median, and by about 0.3 e at most, in perchlorates, where our DFT code's match a calculation with all the electrons."}, "notes": ["Sites are numbered by element in the order of the structure's list, and are given only where an element's atoms differ by 0.05 e or more.", "A Bader charge is not an oxidation state: in a salt it's usually smaller, and in an alloy it also counts how the atoms share the space.", "Our own script averages the atoms' charges, and gives any maximum of the density on a bond between two like atoms of a non-metal or metalloid to those atoms.", "The remaining notes are on the crystal's structure and ground state.", "Without a U, the gap in r²SCAN+rVV10 of a compound with moments on an open d shell can be several times too narrow.", "r²SCAN+rVV10 can choose the wrong magnetic order, or give one to a crystal that really has none."], "values": {"mean_charges_e": {"Mn": 1.64, "C": 0.89, "O": -0.65, "N": -1.26, "H": 0.1}, "charges_of_unlike_sites_e": {"C1": 0.46, "C2": 0.46, "C3": 1.77, "C4": 0.0, "C5": 1.76, "N1": -0.69, "N2": -1.42, "N3": -1.4, "N4": -1.53, "H1": 0.11, "H2": 0.05, "H3": 0.17, "H4": 0.09}, "mean_basin_volumes_Å3": {"Mn": 9.6, "C": 8.7, "O": 15.2, "N": 16.1, "H": 6.1}}, "structure": {"cell": {"a": 6.227, "b": 7.045, "c": 7.578, "alpha": 70.08, "beta": 81.09, "gamma": 89.63}, "sites": [["Mn", "1a", 0, 0, 0], ["C", "2i", 0.136, 0.488, 0.3414], ["C", "2i", 0.1798, 0.3936, 0.522], ["C", "2i", 0.2569, 0.8792, 0.6408], ["C", "2i", 0.2786, 0.4841, 0.1678], ["C", "2i", 0.289, 0.915, 0.3266], ["O", "2i", 0.0968, 0.3122, 0.846], ["N", "2i", 0.0483, 0.4049, 0.6781], ["N", "2i", 0.1979, 0.9095, 0.7824], ["N", "2i", 0.2563, 0.977, 0.1695], ["N", "2i", 0.3382, 0.8319, 0.4947], ["H", "2i", 0.1881, 0.4283, 0.0813], ["H", "2i", 0.4136, 0.3879, 0.2064], ["H", "2i", 0.3234, 0.3082, 0.5487], ["H", "2i", 0.342, 0.6373, 0.081]], "relaxed_in": "r²SCAN+rVV10", "starting_structure": "a measured one from the Crystallography Open Database"}, "ground_state": {"method": "r²SCAN+rVV10", "program": "our DFT code", "energy_above_hull_meV_per_atom": 371, "magnetic_order": "antiferromagnetic"}, "notes_on_the_results": {"notes": ["The remaining notes are on the crystal's structure and ground state.", "Its volume ends 7% smaller than in the measured structure from which it began. The calculation leaves out thermal and zero-point expansion."]}, "run_times": {"this_property": ["Our DFT code, r²SCAN+rVV10 single point with Bader charges (58 atoms, 72 k-points, spin-polarised): 83 s on 16 vCPUs (AMD EPYC)."]}}